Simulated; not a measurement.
{"formula": "Mg3Cu5", "space_group": "Cmmm", "property": "electric field gradients and quadrupole couplings", "method": {"name": "r²SCAN", "program": "dft", "known_error": "In our tests on 74 crystals, 83 quadrupole couplings of various elements lay typically 10% from the measured ones, and within 25% four times in five, though small ones can be far off."}, "notes": ["The gradients are for atoms at rest. Vzz is the tensor's principal value of largest size. A coupling is the size of eQVzz/h, for the isotope's tabulated quadrupole moment Q (Stone, IAEA, INDC(NDS)-0833, 2021). A site's number counts its element's sites in the structure's order."], "caution": "Some of these results are doubtful; see the notes after them.", "values": {"sites": {"Mg1": {"Vzz_1e21_V_per_m2": -0.23, "asymmetry": 0.13, "isotope": "25Mg", "quadrupole_coupling_size_MHz": 1.1, "highest_NQR_line_MHz": 0.329}, "Mg2": {"Vzz_1e21_V_per_m2": 0.04}, "Cu1": {"Vzz_1e21_V_per_m2": 0.83, "asymmetry": 1.0, "isotope": "63Cu", "quadrupole_coupling_size_MHz": 4.39, "highest_NQR_line_MHz": 2.53}, "Cu2": {"Vzz_1e21_V_per_m2": -2.59, "asymmetry": 0.74, "Vzz_axis": "towards a neighbouring Cu", "isotope": "63Cu", "quadrupole_coupling_size_MHz": 13.8, "highest_NQR_line_MHz": 7.5}, "Cu3": {"Vzz_1e21_V_per_m2": -1.36, "asymmetry": 0.15, "Vzz_axis": "along c", "isotope": "63Cu", "quadrupole_coupling_size_MHz": 7.21, "highest_NQR_line_MHz": 3.62}}}, "structure": {"cell": {"a": 6.908, "b": 8.045, "c": 4.037}, "sites": [["Mg", "2a", 0, 0, 0], ["Mg", "4j", 0, 0.2665, 0.5], ["Cu", "2b", 0.5, 0, 0], ["Cu", "4e", 0.25, 0.25, 0], ["Cu", "4h", 0.246, 0, 0.5]], "relaxed_in": "r²SCAN", "starting_structure": "a calculated one from the Alexandria database"}, "ground_state": {"method": "r²SCAN", "program": "dft", "energy_above_hull_meV_per_atom": 116, "magnetic_order": "none"}, "notes_on_the_results": {"notes": ["At Cu1, a coarser mesh of k-points changes the gradient by 11%.", "At Cu3, a coarser mesh of k-points changes the gradient by 9%.", "By Löwdin's projections, Cu1's d orbitals hold 9.82 electrons, and dxy + dx²−y² − (dxz + dyz)/2 − dz² is 0.00, with z along the axis of Vzz; Cu2's d orbitals hold 9.85 electrons, and dxy + dx²−y² − (dxz + dyz)/2 − dz² is +0.01, with z along the axis of Vzz; Cu3's d orbitals hold 9.85 electrons, and dxy + dx²−y² − (dxz + dyz)/2 − dz² is +0.01, with z along the axis of Vzz. These counts move charge from anions to cations, so they compare only between sites with like neighbours, and to about 0.03 electron. A positive imbalance makes Vzz more positive, but uneven p orbitals, which aren't counted, often outweigh it.", "At Mg1 and Mg2, a coarser mesh of k-points may change the gradient by up to a quarter, or by 0.04 × 10²¹ V/m² where it is small.", "At Mg2 the asymmetry comes out as 0.77, and 25Mg's coupling and highest NQR line as 0.192 and 0.053 MHz. Only Vzz is given as a value, and it shows only that the gradient is near zero, since in a metal so small a one may be mostly the k-mesh's noise.", "Where the asymmetry is near 1, Vzz's sign and axis say little."]}, "run_times": {"this_property": ["r²SCAN single point with electric field gradients, 2 runs (8 atoms): 8 s (1,600 k-points) and 28 s (3,672 k-points) on 16 vCPUs.", "r²SCAN single point (8 atoms, 792 k-points): 63 s on 4 vCPUs (Intel Xeon).", "Together these used 14 vCPU-minutes."]}}